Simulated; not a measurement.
{"material": "amorphous SiO₂/largely crystalline HfO₂ with an oxide layer of 50% Lu and 50% Y", "family": "dipole layers between amorphous silica and largely crystalline hafnia", "design": {"dopant": "Lu", "codopant": "Y", "share": 50}, "added_cations_1e14_per_cm2": {"Lu": 3.63, "Y": 3.63}, "method": "Learned potentials made this structure. NEP89 quenched the two films, and PET-MAD relaxed them, and then, with every mass set to 25 u, melted the middle of the stack at 5000 K, held it at 3200 K for 4.5 ps, cooled it to 1400 K in 9 ps and then to 100 K, and relaxed it. r²SCAN at 500 eV (PAW, Γ point, dipole correction) then relaxed it for up to 12 steps, towards 0.12 eV/Å. Atoms tagged 0 stayed where the potentials put them, and those tagged 2 moved as one body. The undoped stacks' and crystalline oxides' values were calculated beforehand in the DFT code, with the same PAW files. A threshold shift is the vacuum step of a blank, which is the same stack with a layer of HfO₂, less this stack's.", "check_against_measurements": "This method missed its check: for six elements, differences between mean shifts were 0.32 V off, where 0.25 was allowed and predicting no change gives 0.44. That supports a large change's direction, and not its size. The other quantities are unchecked. No measured shift was compared for Lu. Measured with Y alone, in other stacks: −0.14 V for 0.1 nm of its oxide, and −0.22 V for 0.7 nm (Zheng et al., IEEE Transactions on Electron Devices, 2022).", "limits": "There is no silicon channel, gate metal or fixed charge, and the layer was put at the interface by hand. The potentials have no explicit long-range electrostatics. PET-MAD's energies favour large dipoles more than r²SCAN's do, so it probably exaggerates differences between layers. The slab's free faces can set its gap. The melt's height is fixed by an assumed volume for each oxide, which the added thickness mostly repeats.", "note": "This is one small glass. Its step scatters from glass to glass by 0.6 to 1.2 V, depending on the layer, so only the mean of many is a prediction. A state's shares are as the DFT code divides it among the atoms, and another division would give other shares.", "zero_of_the_shifts": "The blank only adds HfO₂ to HfO₂, which should shift nothing, yet its vacuum step lies 0.26 ± 0.05 V from that of the stack with no layer, for an unknown cause. So the zero of these shifts is unsure by about that much, and those from the blank were mostly more negative than the measured ones.", "threshold_shift_of_all_cells_V": {"mean": -0.373, "standard_error": 0.077, "cells": 128, "mean_from_the_stack_with_no_layer": -0.108}, "r2SCAN": {"vacuum_step_hafnia_less_silica_eV": -0.968, "slab_gap_eV": 4.369, "highest_filled_state_shares": {"O": 0.9, "Si": 0.01, "Hf": 0.02, "Y": 0.01, "Lu": 0.06}, "lowest_empty_state_shares": {"O": 0.4, "Si": 0.0, "Hf": 0.59, "Y": 0.0, "Lu": 0.0}, "threshold_shift_V": -0.651, "largest_force_left_eV_per_angstrom": 0.107, "dopants": {"Lu": {"effective_coordination_number": 5.44, "oxygen_bond_angstrom": 2.225, "share_of_its_oxygens_on_Si": 0.55, "share_of_its_oxygens_on_Hf": 0.45}, "Y": {"effective_coordination_number": 5.26, "oxygen_bond_angstrom": 2.274, "share_of_its_oxygens_on_Si": 0.62, "share_of_its_oxygens_on_Hf": 0.33}}, "Si_O_Si_bridges": 43, "oxygens_on_one_Si": 12, "O_O_bonds": 0}, "structure_from_the_learned_potentials": {"cell_angstrom": [10.5, 10.5, 29.0], "elements": "O O O O O O Si Si O Si Si O Si Si O O O Si O O O O O Si O Si O O O O O O Si O O Si Si Si O Si O O O O Si O O O Si O O Si Si Si O Si O O O Si O Si O O O Si O O O Si O O O Hf O Hf O O Hf O O O O O Hf Hf O O O O O O Hf O Hf O O O O Hf O O O O O O Hf Hf Hf Hf O O Hf O O O Hf Hf O O O Hf O O O Hf Hf Hf O Hf O O O Hf Hf O O Hf O O O O O Hf Y Lu O O O O Lu O Y O O Lu O O O Lu Y O Y O", "tags": "01001011010111000000111110000110010111011001010100001110001000111111111121122112221212221211211211112221111212112222212221212222212112111211211111111111111111111111", "positions_angstrom": [[6.141, 8.973, 7.304], [6.479, 5.657, 12.878], [9.391, 1.949, 9.064], [10.166, 5.298, 6.258], [0.855, 7.78, 9.912], [6.963, 2.756, 8.417], [8.246, 3.318, 9.346], [3.581, 1.419, 12.18], [1.742, 6.793, 5.486], [4.409, 9.49, 10.718], [8.683, 5.002, 6.864], [8.537, 2.956, 11.048], [7.356, 5.665, 14.297], [5.436, 7.066, 12.344], [5.403, 3.307, 6.459], [3.148, 7.397, 7.663], [1.824, 9.548, 7.987], [3.17, 6.574, 6.258], [3.683, 3.306, 8.437], [4.172, 9.455, 9.054], [5.045, 1.881, 12.693], [7.86, 1.64, 13.039], [10.307, 5.496, 11.035], [3.406, 3.549, 10.019], [5.785, 6.654, 10.728], [0.199, 6.823, 6.009], [8.494, 9.266, 6.58], [4.538, 7.1, 5.53], [6.724, 8.22, 5.009], [1.281, 3.993, 12.876], [2.485, 1.692, 13.389], [7.877, 6.436, 6.643], [0.592, 8.653, 8.574], [0.036, 1.774, 12.409], [10.077, 9.801, 9.058], [9.036, 0.428, 9.458], [9.591, 7.859, 13.76], [8.64, 9.826, 15.772], [7.638, 0.006, 8.818], [0.281, 7.057, 11.207], [3.277, 8.15, 15.666], [3.407, 5.007, 6.51], [8.854, 4.558, 8.438], [2.126, 4.5, 10.326], [5.357, 8.448, 5.947], [9.848, 7.969, 12.137], [4.016, 9.436, 6.289], [4.328, 6.721, 13.561], [8.147, 7.855, 5.798], [7.968, 3.675, 6.179], [6.979, 1.038, 6.471], [7.304, 10.127, 7.292], [1.048, 2.47, 13.453], [5.791, 5.288, 9.907], [3.314, 10.382, 11.682], [4.506, 4.257, 7.426], [0.11, 7.644, 7.41], [5.345, 5.358, 8.339], [8.773, 9.22, 14.186], [3.329, 9.028, 7.738], [9.567, 7.525, 5.03], [6.842, 2.643, 6.807], [8.794, 6.512, 14.192], [8.859, 0.294, 11.083], [5.817, 10.129, 11.044], [9.017, 1.658, 11.931], [4.71, 4.275, 10.694], [10.045, 9.397, 16.455], [7.132, 4.466, 10.214], [1.262, 4.95, 11.599], [4.138, 8.123, 11.611], [3.128, 2.218, 10.839], [10.351, 3.634, 23.989], [3.341, 4.182, 18.166], [5.013, 5.44, 18.193], [10.349, 10.324, 22.464], [5.1, 9.206, 22.176], [6.687, 5.352, 20.338], [5.01, 6.71, 19.793], [5.099, 6.484, 21.977], [5.1, 3.954, 22.167], [6.848, 3.634, 23.986], [3.381, 0.482, 20.274], [8.599, 9.209, 22.171], [3.13, 8.959, 17.482], [6.849, 5.072, 22.457], [10.352, 6.44, 23.929], [10.347, 1.19, 23.941], [6.793, 10.465, 20.336], [1.599, 9.204, 22.172], [7.367, 9.006, 16.441], [3.319, 7.894, 19.568], [1.599, 7.732, 23.561], [1.365, 7.864, 17.849], [5.251, 1.291, 19.905], [8.6, 3.959, 22.175], [7.05, 2.504, 19.824], [6.718, 3.073, 16.866], [10.402, 5.309, 20.268], [6.766, 9.324, 18.385], [5.107, 1.233, 21.98], [8.6, 6.486, 21.974], [3.346, 8.88, 23.991], [10.414, 7.833, 20.12], [6.854, 7.748, 19.658], [10.144, 4.586, 16.634], [6.581, 4.04, 18.591], [1.6, 2.485, 23.566], [8.62, 6.523, 19.8], [5.099, 7.733, 23.564], [1.787, 2.757, 18.554], [7.758, 4.08, 14.28], [10.352, 5.07, 22.458], [3.35, 6.437, 23.933], [1.604, 6.481, 21.975], [10.348, 8.881, 23.988], [3.349, 10.318, 22.463], [10.317, 9.166, 18.553], [6.849, 6.44, 23.932], [6.85, 8.882, 23.99], [8.601, 1.239, 21.98], [1.48, 1.248, 19.921], [1.601, 3.952, 22.171], [8.585, 10.245, 18.525], [3.351, 3.631, 23.988], [3.35, 5.07, 22.458], [8.599, 7.736, 23.559], [5.101, 2.486, 23.562], [3.352, 1.189, 23.932], [8.73, 1.379, 19.773], [1.596, 1.232, 21.983], [8.234, 0.862, 15.672], [3.478, 3.064, 16.52], [6.85, 10.324, 22.465], [10.393, 3.981, 18.621], [10.379, 0.002, 20.314], [5.063, 8.326, 17.683], [8.6, 2.486, 23.566], [4.661, 3.037, 19.134], [10.353, 2.56, 20.231], [6.854, 1.192, 23.94], [1.599, 5.352, 18.226], [5.61, 0.471, 18.088], [1.633, 6.715, 19.806], [2.683, 7.993, 13.529], [0.031, 6.674, 16.506], [0.467, 2.377, 14.941], [9.422, 2.286, 17.951], [5.513, 10.264, 14.711], [1.65, 6.528, 12.057], [6.652, 10.287, 12.947], [3.328, 5.36, 20.274], [1.769, 1.614, 16.597], [9.171, 7.374, 18.011], [3.367, 0.235, 16.544], [5.54, 8.072, 15.357], [0.532, 7.638, 14.488], [6.379, 8.164, 13.113], [8.463, 4.822, 18.655], [8.731, 2.915, 15.919], [5.249, 1.407, 16.115], [1.443, 10.493, 18.276], [6.652, 3.472, 12.326], [6.58, 6.239, 15.545]]}, "structure_after_r2SCAN": {"cell_angstrom": [10.5, 10.5, 29.0], "elements": "O O O O O O Si Si O Si Si O Si Si O O O Si O O O O O Si O Si O O O O O O Si O O Si Si Si O Si O O O O Si O O O Si O O Si Si Si O Si O O O Si O Si O O O Si O O O Si O O O Hf O Hf O O Hf O O O O O Hf Hf O O O O O O Hf O Hf O O O O Hf O O O O O O Hf Hf Hf Hf O O Hf O O O Hf Hf O O O Hf O O O Hf Hf Hf O Hf O O O Hf Hf O O Hf O O O O O Hf Y Lu O O O O Lu O Y O O Lu O O O Lu Y O Y O", "tags": "01001011010111000000111110000110010111011001010100001110001000111111111121122112221212221211211211112221111212112222212221212222212112111211211111111111111111111111", "positions_angstrom": [[6.141, 8.973, 7.304], [6.616, 5.706, 12.76], [9.391, 1.949, 9.064], [10.166, 5.298, 6.258], [0.957, 7.767, 9.862], [6.963, 2.756, 8.417], [8.248, 3.321, 9.335], [3.698, 1.424, 12.236], [1.742, 6.793, 5.486], [4.468, 9.566, 10.687], [8.683, 5.002, 6.864], [8.606, 3.017, 11.008], [7.546, 5.75, 14.147], [5.601, 7.111, 12.226], [5.403, 3.307, 6.459], [3.148, 7.397, 7.663], [1.824, 9.548, 7.987], [3.17, 6.574, 6.258], [3.683, 3.306, 8.437], [4.172, 9.455, 9.054], [5.11, 1.936, 12.85], [8.018, 1.73, 13.021], [10.343, 5.512, 10.996], [3.45, 3.534, 10.028], [5.908, 6.696, 10.62], [0.199, 6.823, 6.009], [8.494, 9.266, 6.58], [4.538, 7.1, 5.53], [6.724, 8.22, 5.009], [1.278, 4.025, 12.869], [2.53, 1.744, 13.365], [7.877, 6.436, 6.643], [0.592, 8.653, 8.574], [0.186, 1.779, 12.122], [10.077, 9.801, 9.058], [9.037, 0.43, 9.443], [9.699, 8.011, 13.599], [8.626, 9.918, 15.556], [7.638, 0.006, 8.818], [0.347, 7.062, 11.146], [3.362, 8.153, 15.485], [3.407, 5.007, 6.51], [8.854, 4.558, 8.438], [2.102, 4.38, 10.324], [5.357, 8.448, 5.947], [9.89, 8.034, 11.971], [4.016, 9.436, 6.289], [4.504, 6.839, 13.468], [8.147, 7.855, 5.798], [7.968, 3.675, 6.179], [6.979, 1.038, 6.471], [7.304, 10.127, 7.292], [1.066, 2.457, 13.29], [5.806, 5.301, 9.887], [3.378, 10.368, 11.775], [4.506, 4.257, 7.426], [0.11, 7.644, 7.41], [5.345, 5.358, 8.339], [8.846, 9.366, 13.955], [3.329, 9.028, 7.738], [9.567, 7.525, 5.03], [6.842, 2.643, 6.807], [8.954, 6.657, 14.109], [8.823, 0.322, 11.066], [5.823, 10.328, 10.975], [9.107, 1.709, 11.848], [4.681, 4.375, 10.697], [10.102, 9.7, 16.157], [7.106, 4.419, 10.188], [1.285, 4.953, 11.571], [4.289, 8.165, 11.504], [3.342, 2.172, 10.838], [10.41, 3.761, 23.581], [3.389, 4.302, 17.748], [5.051, 5.553, 17.762], [10.408, 10.452, 22.056], [5.158, 9.334, 21.769], [6.721, 5.458, 19.91], [5.079, 6.839, 19.355], [5.157, 6.612, 21.569], [5.159, 4.082, 21.759], [6.906, 3.762, 23.579], [3.438, 0.605, 19.88], [8.658, 9.337, 21.763], [3.203, 9.089, 17.234], [6.908, 5.2, 22.05], [10.41, 6.568, 23.521], [10.406, 1.318, 23.533], [6.833, 10.596, 19.951], [1.657, 9.332, 21.764], [7.456, 8.963, 16.201], [3.352, 8.028, 19.268], [1.657, 7.86, 23.153], [1.456, 7.998, 17.516], [5.291, 1.437, 19.501], [8.659, 4.087, 21.767], [7.098, 2.606, 19.382], [6.747, 3.152, 16.463], [10.485, 5.411, 19.866], [6.813, 9.442, 18.109], [5.166, 1.361, 21.572], [8.658, 6.614, 21.567], [3.405, 9.008, 23.583], [10.458, 7.945, 19.76], [6.973, 7.85, 19.317], [10.224, 4.559, 16.259], [6.621, 4.155, 18.162], [1.658, 2.613, 23.158], [8.697, 6.612, 19.386], [5.157, 7.861, 23.156], [1.859, 2.876, 18.183], [8.008, 4.197, 14.044], [10.41, 5.198, 22.05], [3.408, 6.565, 23.525], [1.662, 6.609, 21.567], [10.406, 9.009, 23.58], [3.408, 10.446, 22.055], [10.407, 9.275, 18.189], [6.907, 6.568, 23.524], [6.908, 9.01, 23.582], [8.659, 1.366, 21.572], [1.54, 1.373, 19.537], [1.66, 4.08, 21.763], [8.636, 10.298, 18.211], [3.409, 3.759, 23.58], [3.409, 5.198, 22.05], [8.657, 7.864, 23.152], [5.16, 2.614, 23.154], [3.41, 1.317, 23.524], [8.78, 1.479, 19.398], [1.654, 1.36, 21.575], [7.961, 0.87, 15.473], [3.529, 3.162, 16.138], [6.908, 10.452, 22.057], [10.455, 4.049, 18.252], [10.453, 0.121, 19.916], [5.131, 8.337, 17.498], [8.658, 2.614, 23.158], [4.711, 3.17, 18.733], [10.402, 2.672, 19.868], [6.912, 1.319, 23.532], [1.63, 5.482, 17.774], [5.585, 0.522, 17.728], [1.686, 6.824, 19.421], [2.848, 8.162, 13.363], [0.232, 6.627, 16.191], [0.357, 2.254, 14.7], [9.494, 2.311, 17.602], [5.526, 10.116, 14.448], [1.719, 6.53, 11.993], [6.833, 10.276, 12.823], [3.37, 5.476, 19.846], [1.873, 1.674, 16.241], [9.35, 7.396, 17.603], [3.438, 0.289, 16.145], [5.61, 8.017, 15.204], [0.67, 7.85, 14.263], [6.629, 8.175, 12.901], [8.529, 4.884, 18.276], [8.79, 2.876, 15.602], [5.353, 1.417, 15.699], [1.561, 10.583, 17.928], [6.737, 3.516, 12.304], [6.73, 6.219, 15.408]]}, "run_times": ["melt and quench of 2 cells with the learned potential PET-MAD, 64 runs (164 atoms): 2,047 to 5,212 s each on 4 vCPUs (AMD EPYC, Intel Xeon).", "r²SCAN relaxation, 128 runs (164 atoms): 135 to 1,045 s each on 16 vCPUs (AMD EPYC, Intel Xeon).", "HSE06 single point, 4 runs (164 atoms): 810 to 1,024 s each on 16 vCPUs (Intel Xeon)."]}